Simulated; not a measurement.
{"defect": "a vacancy of S", "passivant": "2 H", "place": "1.5 Å into the monolayer MoS₂ from interface 1, monolayer MoS₂ under amorphous HfO₂", "stack": "amorphous HfO₂ on monolayer MoS₂", "series": ["the passivants of one S vacancy (at S7, a vacancy of S) in a stack of amorphous HfO₂ on monolayer MoS₂, by the passivant", "2 H, at the vacancy that S7 leaves in a stack of amorphous HfO₂ on monolayer MoS₂, and in stacks of the same bonding, by the sheet's metal"], "model": "The clean cell has 198 atoms and is 12.7 × 11.0 Å in the plane. It repeats 6 Å of monolayer MoS₂ and 13 Å of amorphous HfO₂, with no vacuum. The periodic stack alternates unstrained monolayer MoS₂ with amorphous HfO₂, whose outermost O atoms are 11 Å apart, across van der Waals gaps. One S atom has a weak bond of 2.9 Å to an exposed Hf. The oxide's faces have 2.9 hydroxyl groups per nm². The oxide was melted and quenched alone, between flat walls, on the learned potential NEP89, and then annealed on the learned potential PET-MAD, while a restraint kept the film from polarising along the normal. This one was chosen from 8 that r²SCAN+rVV10 relaxed, by their energies, gaps, built-in fields and odd coordinations. r²SCAN+rVV10 aged it by keeping whichever of 252 local disturbances lowered it without ordering the glass further, and relaxed its atoms and its period. It is one model of many possible local structures.", "method": "Plane-wave PAW DFT in our DFT code, with waves that fade out about a cutoff of 510 eV and end at 561, the one k-point (¼, ¼, ¼) and 0.01 eV of Gaussian smearing. The meta-GGA r²SCAN and the screened hybrid HSE06 each relaxed all the atoms, at a fixed lattice. In this stack r²SCAN has rVV10 and HSE06 has D3(BJ), and the others have no dispersion. In the model that corrects for periodic images, the sheet has its bulk crystal's permittivities over one layer's spacing, and a further 0.6 Å of vacuum, with smoothed edges, parts it from the insulator on each side. That width was fitted to the far atoms' potentials in 58 charged states of such stacks with glasses, and in five with h-BN. The learned potential PET-MAD, which knows no charge, relaxed 48 starts of the bare defect and 56 with the passivant, and proposed their forms. Rough neutral single points, and then the relaxed states' orbitals, suggested which charges could be stable with the Fermi level between about -0.3 and 2.4 eV on HSE06's scale below. No charge past ±4 was tried, nor past ±2 in a cell that differs from the clean one only by an O atom or an added H. r²SCAN relaxed the likeliest forms, and any that were built by rule, with the charge +4, +3, +2, +1, 0, −1, −2, −3 or −4 when bare and +3, +2, +1, 0, −1 or −2 with the passivant. In each charge that the bare defect or the passivated one held, it also relaxed any new form among the lowest two that another learned potential found from those forms and 32 or more distortions. For the bare and the passivated defect that search had two rounds, whose starts and forms are counted together, repeats included. The second had more and other distortions, and handed up to twice as many forms to r²SCAN. HSE06 relaxed the lowest of them, and further starts. Each charge's lowest state was then solved again with a free spin and a search for lower electronic states. A charge counts only if it stays at the defect, and its periodic images are removed by this study's own solution of Komsa and Pasquarello's model for layered dielectrics. The single points are only of the charges that HSE06 holds. So small a cell can't show a shallow level. A layer's band edges are calculated apart, in the same functional on a k-mesh, and lined up by the potential at its inner atoms. They are the bulk material's, and lack a thin layer's confinement, though a monolayer's are those of the lone sheet. A crystal's have r²SCAN's shift from spin–orbit coupling, which nothing else has, and a glass's lie in the tails of its bands. No energy has vibrations or temperature.", "known_errors": "Against 10 measured activation energies of H₂'s reaction with dangling bonds and of the H's loss, with zero-point terms, HSE06 was 0.35 eV off on average (16% of their size). That missed our marks, but beat predicting no change between like cases. The others' mean misses were: HISS 0.36 eV (17%), r²SCAN 0.39 eV (18%). At the Si and Ge of a channel, its barriers counted from H₂ in the gas were on average 0.33 eV too low (21%), and its energies to free an H atom 0.48 eV too high (18%). Some of the measured barriers count from H₂ dissolved in the oxide, which could move that first error by 0.1 eV (6%) either way. Those are all in Si, SiGe, SiC or SiO₂, and no other material's, passivant's or step's energy was checked. r²SCAN's anharmonic X–H stretches were on average 2.6% from 12 measured ones, some of them on free surfaces. That failed our check, as it did no better between like cases than predicting no change. Against 10 measured levels of dangling bonds at Si and SiC under SiO₂, HSE06 was 0.58 eV off on average (28% of the gap). That failed our check, as it did no better between like cases than predicting no change. On Si its +1/0 levels were on average 0.31 eV too low (28%), and its 0/−1 levels 0.13 eV too high (12%). On SiC those of a C adatom over a second-layer C, which may not be the measured centre, were 2.01 eV too high (62%). Against 46 measured levels of main-group defects in bulk crystals, placed in the middle of such stacks' channels, HSE06 gave a value for 43, and was 0.13 eV off on average (7% of the gap). That missed our marks, but beat predicting no change between like cases. Against 24 measured levels of transition metals placed likewise, HSE06 was 0.18 eV off on average (13% of the gap). That passed our check. Against 9 measured levels in insulators, which are less surely assigned, HSE06 gave a value for 7, and was 0.54 eV off on average (8% of the insulator's calculated gap), mostly too low. That missed our marks, but beat predicting no change between like cases. Against 36 measured valence offsets at insulators, HSE06 was 0.73 eV off on average (36% of their size), mostly too low. That missed our marks, but beat predicting no change between like cases. HSE06's isotropic hyperfine couplings were a median of 22% from 9 measured ones. That missed our marks, but beat predicting no change between like cases. A 4×4 k-mesh moved r²SCAN's formation energies of seven defects by up to 0.03 eV (about 1%) in a stack on Si that is 12 Å wide, and a Si vacancy's by 0.18 eV (about 5%) in one of 11 Å. The search for forms had one round unless the method says two, and it can miss a lower one, above all in a glass. After one round, a harder search put some charge over 0.1 eV lower in r²SCAN in 18 of 70 random defects, by 0.55 eV on average (19% of those formation energies) and up to 1.3. After two, a third round did so in 8 of 50 others, by 0.47 eV on average (23% of those formation energies) and up to 1.0. A state with fewer than two unpaired electrons had our DFT code's light search for lower electronic states, and its standard one lowered none of 180 such states. In 139 defects, VASP's r²SCAN levels on the same structures differed by 0.02 eV on average (0.8% of the first layer's HSE06 gap). In 73 cases drawn at random, a wider search from another seed found a passivated form over 0.1 eV lower in r²SCAN for 21, by up to 3.44 eV (74% of its binding energy). In 69 cases, VASP's r²SCAN binding energy on the same structures differed by 0.03 eV on average (0.5%).", "notes": ["In HSE06's charge +3 the passivant has left the vacancy's neighbours, and bonds only to O160 and O124. That charge's energies and levels are those of the open vacancy with the passivant beside it.", "In HSE06's charge +2 the passivant has left the vacancy's neighbours, and bonds only to O160 and O124. That charge's energies and levels are those of the open vacancy with the passivant beside it.", "In HSE06's charge +1 the passivant has left the vacancy's neighbours, and bonds only to O160 and O124. That charge's energies and levels are those of the open vacancy with the passivant beside it.", "The lone interstitial: In HSE06's charge +1 it brings the new bond O160–H199.", "Bare: In r²SCAN charge −1 lies 0.12 eV lower, by its relaxation alone, once the defect has moved to a site nearby, which isn't counted here.", "Bare: HSE06's charge −1 has opposed spins, and is a broken-symmetry state.", "With the passivant: In charge +2 and +1 the atoms ended in different forms in HSE06 and r²SCAN, so part of their difference is one of structure.", "With the passivant: In charge +3 it lies 0.1 Å into the monolayer MoS₂ from interface 1, monolayer MoS₂ under amorphous HfO₂.", "With the passivant: In charge +2 it lies 0.1 Å into the monolayer MoS₂ from interface 1, monolayer MoS₂ under amorphous HfO₂.", "With the passivant: HSE06's charge +1 has opposed spins, and is a broken-symmetry state.", "With the passivant: In charge +1 it lies 0.1 Å into the monolayer MoS₂ from interface 1, monolayer MoS₂ under amorphous HfO₂.", "With the passivant: In charge 0 it lies 2.4 Å into the monolayer MoS₂ from interface 2, monolayer MoS₂ over amorphous HfO₂.", "With the passivant: In charge −1 it lies 2.4 Å into the monolayer MoS₂ from interface 2, monolayer MoS₂ over amorphous HfO₂.", "With the passivant: At a level outside the gap of monolayer MoS₂, one of the two charges would in time give its carrier to those bands. It stays at the defect here, since this thin cell's gap is wider or its own atoms hold it."], "conventions": "Edges, levels and orbitals count from each functional's own valence edge of monolayer MoS₂, where that layer comes nearest to the bare defect, though a lone interstitial inside that layer counts from the edge at its own place. A built-in field makes that edge vary with depth, which moves any energy that changes the charge. A binding energy is what it takes to remove the passivant, and a reaction energy is negative where passivation gives energy off. An energy at an edge or at mid-gap has the Fermi level there in monolayer MoS₂, and each defect in its lowest held charge. Atoms keep their numbers in the clean stack, added ones follow those, and z runs across the layers. Each near atom is at its periodic image nearest the defect, so a bond may cross the cell's edge. An IAO charge is an atom's charge in our DFT code's intrinsic atomic orbitals.", "band_edges_eV": {"HSE06": {"monolayer MoS₂": {"valence": 0.0, "conduction": 2.12}, "amorphous HfO₂": {"valence": -0.82, "conduction": 4.74}}, "HISS": {"monolayer MoS₂": {"valence": 0.0, "conduction": 2.14}, "amorphous HfO₂": {"valence": -1.25, "conduction": 5.1}}, "TASK": {"monolayer MoS₂": {"valence": 0.0, "conduction": 1.76}, "amorphous HfO₂": {"valence": -0.36, "conduction": 4.96}}, "r²SCAN": {"monolayer MoS₂": {"valence": 0.0, "conduction": 1.73}, "amorphous HfO₂": {"valence": -0.41, "conduction": 4.0}}}, "binding_energy_eV": {"against 2 free H atoms": {"with both in charge +1": {"HSE06": 7.99, "HISS": 8.38}, "with both in charge 0": {"HSE06": 6.39, "HISS": 6.69, "r²SCAN": 5.98}, "with both in charge −1": {"HSE06": 5.41, "HISS": 5.33, "r²SCAN": 5.2}, "with both in charge −2": {"HSE06": 4.78, "HISS": 4.27, "r²SCAN": 4.77}, "at the valence edge": {"HSE06": 9.25, "HISS": 9.39, "r²SCAN": 8.58}, "at mid-gap": {"HSE06": 7.31, "HISS": 7.52, "r²SCAN": 6.85}, "at the conduction edge": {"HSE06": 5.58, "HISS": 5.49, "r²SCAN": 5.55}}, "against 2 separate atoms of interstitial H, as found at one place 0.2 Å into the amorphous HfO₂": {"at the valence edge, where HSE06 gives that the charge +1": {"HSE06": -0.58, "r²SCAN": -0.36}, "at mid-gap, where HSE06 gives that the charge +1": {"HSE06": -0.4, "r²SCAN": -0.36}, "at the conduction edge, where HSE06 gives that the charge +1": {"HSE06": -0.02, "r²SCAN": 0.07}}}, "reaction_energy_at_mid-gap_eV": {"exchanging atoms with H₂ molecules": {"HSE06": -2.78, "HISS": -3.0, "r²SCAN": -2.18}}, "effect on the gap of monolayer MoS₂": {"bare, it has a deep level in the gap; with the passivant, it has a deep level in the gap, but in charge +3, +2 and +1 the passivant has left the vacancy": ["HSE06", "HISS"], "bare, it has a deep level in the gap; with the passivant, it has a deep level in the gap, but in charge +2 and +1 the passivant has left the vacancy": ["TASK", "r²SCAN"]}, "lowest_held_charges_as_the_Fermi_level_rises_through_that_gap": {"bare": {"HSE06": ["+1", "0", "−1", "−2"], "HISS": ["+1", "0", "−1", "−2"], "TASK": ["+1", "0", "−1"], "r²SCAN": ["0", "−1"]}, "passivated": {"HSE06": ["+3", "+2", "+1", "0"], "HISS": ["+3", "+2", "+1", "0"], "TASK": ["+2", "+1", "0"], "r²SCAN": ["+2", "+1", "0"]}}, "charge_transition_levels_eV": {"bare": {"+1/0": {"HSE06": 0.19, "HISS": 0.22, "TASK": 0.19}, "0/−1": {"HSE06": 1.43, "HISS": 1.18, "TASK": 1.46, "r²SCAN": 1.3}, "−1/−2": {"HSE06": 1.99, "HISS": 1.91, "TASK": 2.01, "r²SCAN": 1.82}}, "passivated": {"+3/+2": {"HSE06": 0.01, "HISS": 0.01, "TASK": -0.02}, "+2/+1": {"HSE06": 1.25, "HISS": 1.0, "TASK": 1.22, "r²SCAN": 1.11}, "+1/0": {"HSE06": 1.79, "HISS": 1.91, "TASK": 1.69, "r²SCAN": 1.49}}}, "agreement_of_the_functionals": {"spread_of_the_binding_energy_at_mid-gap": "0.67 eV, or 9% of HSE06's binding energy", "all_give_the_reaction_with_the_elements_one_sign": true}, "bare_at_mid-gap_in_HSE06": [{"charge": "0", "net_spin_moment_mu_B": 0, "atoms": [{"atom": "Mo20", "bonds_angstrom": {"S8": 2.354, "S11": 2.37, "S22": 2.374, "S21": 2.376, "S10": 2.379}, "iao_charge": 0.38, "iao_charge_in_the_clean_stack": 0.41}, {"atom": "Mo6", "bonds_angstrom": {"S8": 2.355, "S3": 2.372, "S2": 2.374, "S28": 2.376, "S27": 2.381}, "iao_charge": 0.38, "iao_charge_in_the_clean_stack": 0.41}, {"atom": "Mo17", "bonds_angstrom": {"S8": 2.357, "S40": 2.366, "S18": 2.378, "S19": 2.38, "S39": 2.389}, "iao_charge": 0.37, "iao_charge_in_the_clean_stack": 0.41}], "distances_across_the_defect_angstrom": {"Mo20–Mo17": 3.08, "Mo6–Mo17": 3.08, "Mo20–Mo6": 3.09}, "largest_move_of_a_host_atom_angstrom": {"within 5 Å": 0.12, "beyond": 0.08}, "localised_orbitals": [{"eV": -0.14, "spin": "both", "filling": 1.0, "share_on_the_near_atoms": 0.52, "largest_shares": {"Mo17": 0.11, "Mo6": 0.11, "Mo20": 0.1, "S8": 0.05}}, {"eV": 1.78, "spin": "both", "filling": 0.0, "share_on_the_near_atoms": 0.73, "largest_shares": {"Mo17": 0.24, "Mo20": 0.17, "Mo6": 0.17}}, {"eV": 1.82, "spin": "both", "filling": 0.0, "share_on_the_near_atoms": 0.75, "largest_shares": {"Mo6": 0.22, "Mo20": 0.21, "Mo17": 0.14}}], "included_correction_for_periodic_images_eV": 0.0}], "passivated_in_HSE06": [{"charge": "+3", "net_spin_moment_mu_B": 1, "atoms": [{"atom": "H199", "bonds_angstrom": {"O160": 0.968}, "iao_charge": 0.35}, {"atom": "H200", "bonds_angstrom": {"O124": 0.963}, "iao_charge": 0.39}, {"atom": "Mo20", "bonds_angstrom": {"S8": 2.36, "S21": 2.364, "S10": 2.365, "S22": 2.366, "S11": 2.368}, "iao_charge": 0.41, "iao_charge_in_the_clean_stack": 0.41}, {"atom": "Mo6", "bonds_angstrom": {"S8": 2.354, "S2": 2.361, "S28": 2.365, "S27": 2.368, "S3": 2.368}, "iao_charge": 0.41, "iao_charge_in_the_clean_stack": 0.41}, {"atom": "Mo17", "bonds_angstrom": {"S40": 2.358, "S8": 2.362, "S18": 2.371, "S19": 2.372, "S39": 2.374}, "iao_charge": 0.4, "iao_charge_in_the_clean_stack": 0.41}], "distances_across_the_defect_angstrom": {"Mo6–Mo17": 3.18, "Mo20–Mo17": 3.19, "Mo20–Mo6": 3.2}, "new_bonds_angstrom": {"O124–H200": 0.96, "O160–H199": 0.97}, "largest_move_of_a_host_atom_angstrom": {"within 5 Å": 0.28, "beyond": 0.26}, "hirshfeld_spins": {"Mo17": 0.25, "Mo6": 0.23, "Mo20": 0.2, "S8": 0.05}, "hyperfine_couplings_MHz": [{"atom": "Mo17", "isotope": "Mo-95", "isotropic": -24.3, "principal_values": [-44.2, -15.8, -12.8]}, {"atom": "Mo20", "isotope": "Mo-95", "isotropic": -23.9, "principal_values": [-42.1, -16.6, -12.8]}, {"atom": "Mo6", "isotope": "Mo-95", "isotropic": -20.7, "principal_values": [-39.7, -13.5, -8.9]}, {"atom": "S8", "isotope": "S-33", "isotropic": 1.1, "principal_values": [-4.7, -4.3, 12.3]}], "localised_orbitals": [{"eV": -0.87, "spin": "up", "filling": 1.0, "share_on_the_near_atoms": 0.4, "largest_shares": {"Mo6": 0.09, "Mo17": 0.09, "Mo20": 0.08, "S8": 0.05}}, {"eV": 0.13, "spin": "down", "filling": 0.0, "share_on_the_near_atoms": 0.7, "largest_shares": {"Mo17": 0.17, "Mo6": 0.17, "Mo20": 0.16, "S8": 0.06}}, {"eV": 0.94, "spin": "up", "filling": 0.0, "share_on_the_near_atoms": 0.71, "largest_shares": {"Mo17": 0.28, "Mo6": 0.2, "Mo20": 0.11}}, {"eV": 0.98, "spin": "up", "filling": 0.0, "share_on_the_near_atoms": 0.71, "largest_shares": {"Mo20": 0.28, "Mo6": 0.19, "Mo17": 0.1}}], "included_correction_for_periodic_images_eV": 0.5}, {"charge": "+2", "net_spin_moment_mu_B": 0, "atoms": [{"atom": "H199", "bonds_angstrom": {"O160": 0.97}, "iao_charge": 0.35}, {"atom": "H200", "bonds_angstrom": {"O124": 0.964}, "iao_charge": 0.39}, {"atom": "Mo20", "bonds_angstrom": {"S8": 2.356, "S22": 2.371, "S11": 2.374, "S21": 2.378, "S10": 2.379}, "iao_charge": 0.38, "iao_charge_in_the_clean_stack": 0.41}, {"atom": "Mo6", "bonds_angstrom": {"S8": 2.352, "S2": 2.372, "S28": 2.373, "S3": 2.375, "S27": 2.382}, "iao_charge": 0.38, "iao_charge_in_the_clean_stack": 0.41}, {"atom": "Mo17", "bonds_angstrom": {"S8": 2.361, "S40": 2.364, "S19": 2.379, "S18": 2.384, "S39": 2.389}, "iao_charge": 0.37, "iao_charge_in_the_clean_stack": 0.41}], "distances_across_the_defect_angstrom": {"Mo6–Mo17": 3.07, "Mo20–Mo17": 3.07, "Mo20–Mo6": 3.09}, "new_bonds_angstrom": {"O124–H200": 0.96, "O160–H199": 0.97}, "largest_move_of_a_host_atom_angstrom": {"within 5 Å": 0.31, "beyond": 0.25}, "localised_orbitals": [{"eV": -0.29, "spin": "both", "filling": 1.0, "share_on_the_near_atoms": 0.44, "largest_shares": {"Mo6": 0.12, "Mo17": 0.12, "Mo20": 0.11, "S8": 0.05}}, {"eV": 1.64, "spin": "both", "filling": 0.0, "share_on_the_near_atoms": 0.69, "largest_shares": {"Mo20": 0.21, "Mo17": 0.18, "Mo6": 0.18}}, {"eV": 1.67, "spin": "both", "filling": 0.0, "share_on_the_near_atoms": 0.7, "largest_shares": {"Mo6": 0.21, "Mo17": 0.2, "Mo20": 0.17}}], "included_correction_for_periodic_images_eV": 0.23, "near_atoms_angstrom": {"S8": [-0.51, 0.38, -0.93], "Mo17": [1.02, -0.5, 0.64], "Mo6": [-2.05, -0.52, 0.61], "Mo20": [-0.51, 2.16, 0.62], "S40": [1.09, -2.33, -0.86], "S19": [2.65, 0.36, -0.86], "S28": [-2.1, -2.34, -0.91], "S39": [1.02, -2.31, 2.21], "S22": [1.05, 3.12, -0.88], "S18": [2.56, 0.39, 2.22], "S27": [-2.06, -2.31, 2.18], "S3": [-3.69, 0.35, -0.88], "S11": [-2.08, 3.12, -0.88], "S21": [1.03, 3.08, 2.18], "H197": [1.05, -1.73, -3.51], "O114": [1.04, 0.44, -4.05], "S2": [-3.61, 0.37, 2.16], "S10": [-2.05, 3.07, 2.18], "O109": [0.87, -2.62, -3.85], "H200": [0.28, 0.17, 4.74], "H199": [-2.63, 0.8, 3.94], "O154": [-1.43, -0.58, -4.67], "Hf57": [-0.53, 1.33, -4.86], "Hf62": [2.99, 0.45, -4.46], "O160": [-2.28, 0.93, 4.84], "O124": [0.39, 0.03, 5.69], "Hf87": [-0.88, -2.59, -5.13], "O131": [3.32, -1.57, -4.82], "O115": [0.94, -1.79, -6.32]}}, {"charge": "+1", "net_spin_moment_mu_B": 1, "atoms": [{"atom": "H199", "bonds_angstrom": {"O160": 0.974}, "iao_charge": 0.35}, {"atom": "H200", "bonds_angstrom": {"O124": 0.965}, "iao_charge": 0.39}, {"atom": "Mo20", "bonds_angstrom": {"S8": 2.36, "S22": 2.375, "S11": 2.38, "S21": 2.382, "S10": 2.383}, "iao_charge": 0.36, "iao_charge_in_the_clean_stack": 0.41}, {"atom": "Mo6", "bonds_angstrom": {"S3": 2.353, "S8": 2.358, "S2": 2.369, "S28": 2.389, "S27": 2.395}, "iao_charge": 0.35, "iao_charge_in_the_clean_stack": 0.41}, {"atom": "Mo17", "bonds_angstrom": {"S19": 2.358, "S8": 2.368, "S18": 2.379, "S40": 2.38, "S39": 2.405}, "iao_charge": 0.35, "iao_charge_in_the_clean_stack": 0.41}], "distances_across_the_defect_angstrom": {"Mo20–Mo17": 3.08, "Mo20–Mo6": 3.1, "Mo6–Mo17": 3.19}, "new_bonds_angstrom": {"O124–H200": 0.96, "O160–H199": 0.97}, "largest_move_of_a_host_atom_angstrom": {"within 5 Å": 0.27, "beyond": 0.2}, "hirshfeld_spins": {"Mo6": 0.63, "Mo17": 0.61, "Mo20": -0.29}, "hyperfine_couplings_MHz": [{"atom": "Mo6", "isotope": "Mo-95", "isotropic": 41.2, "principal_values": [15.1, 31.2, 77.4]}, {"atom": "Mo17", "isotope": "Mo-95", "isotropic": 40.8, "principal_values": [16.7, 29.9, 75.7]}, {"atom": "Mo20", "isotope": "Mo-95", "isotropic": 17.1, "principal_values": [3.8, 9.9, 37.7]}, {"atom": "Mo38", "isotope": "Mo-95", "isotropic": -7.1, "principal_values": [-15.4, -5.7, -0.3]}], "localised_orbitals": [{"eV": 0.18, "spin": "up", "filling": 1.0, "share_on_the_near_atoms": 0.5, "largest_shares": {"Mo17": 0.17, "Mo6": 0.16, "Mo20": 0.09, "S8": 0.08}}, {"eV": 0.46, "spin": "down", "filling": 1.0, "share_on_the_near_atoms": 0.54, "largest_shares": {"Mo20": 0.22, "Mo17": 0.09, "Mo6": 0.09, "Mo35": 0.05}}, {"eV": 1.01, "spin": "up", "filling": 1.0, "share_on_the_near_atoms": 0.71, "largest_shares": {"Mo6": 0.28, "Mo17": 0.27, "Mo20": 0.04}}, {"eV": 2.28, "spin": "down", "filling": 0.0, "share_on_the_near_atoms": 0.62, "largest_shares": {"Mo20": 0.23, "Mo17": 0.15, "Mo6": 0.13}}, {"eV": 2.3, "spin": "up", "filling": 0.0, "share_on_the_near_atoms": 0.63, "largest_shares": {"Mo20": 0.33, "Mo17": 0.1, "Mo6": 0.1}}, {"eV": 2.49, "spin": "down", "filling": 0.0, "share_on_the_near_atoms": 0.51, "largest_shares": {"Mo6": 0.16, "Mo17": 0.13, "Mo20": 0.1, "Mo32": 0.05}}], "included_correction_for_periodic_images_eV": -0.09}, {"charge": "0", "net_spin_moment_mu_B": 2, "atoms": [{"atom": "H199", "bonds_angstrom": {"O114": 0.977}, "iao_charge": 0.39}, {"atom": "H200", "bonds_angstrom": {"Mo6": 2.022, "Mo17": 2.041, "Mo20": 2.05}, "bond_angles_degrees": [100.0, 101.3, 101.5], "iao_charge": -0.2}, {"atom": "Mo20", "bonds_angstrom": {"H200": 2.05, "S11": 2.373, "S22": 2.376, "S8": 2.388, "S21": 2.389, "S10": 2.392}, "iao_charge": 0.41, "iao_charge_in_the_clean_stack": 0.41}, {"atom": "Mo6", "bonds_angstrom": {"H200": 2.022, "S3": 2.374, "S28": 2.379, "S2": 2.39, "S8": 2.392, "S27": 2.397}, "iao_charge": 0.4, "iao_charge_in_the_clean_stack": 0.41}, {"atom": "Mo17", "bonds_angstrom": {"H200": 2.041, "S40": 2.37, "S19": 2.384, "S18": 2.39, "S8": 2.392, "S39": 2.405}, "iao_charge": 0.4, "iao_charge_in_the_clean_stack": 0.41}], "distances_across_the_defect_angstrom": {"Mo20–Mo17": 3.13, "Mo6–Mo17": 3.15, "Mo20–Mo6": 3.15}, "new_bonds_angstrom": {"Mo6–H200": 2.02, "Mo17–H200": 2.04, "Mo20–H200": 2.05, "O114–H199": 0.98}, "largest_move_of_a_host_atom_angstrom": {"within 5 Å": 1.1, "beyond": 0.49}, "hirshfeld_spins": {"Mo17": 0.66, "Mo20": 0.65, "Mo6": 0.62}, "hyperfine_couplings_MHz": [{"atom": "H200", "isotope": "H-1", "isotropic": -58.6, "principal_values": [-70.0, -53.4, -52.4]}, {"atom": "Mo17", "isotope": "Mo-95", "isotropic": 28.7, "principal_values": [17.8, 20.1, 48.1]}, {"atom": "Mo20", "isotope": "Mo-95", "isotropic": 26.8, "principal_values": [15.6, 18.5, 46.3]}, {"atom": "Mo6", "isotope": "Mo-95", "isotropic": 25.1, "principal_values": [14.5, 17.0, 43.7]}], "localised_orbitals": [{"eV": 1.08, "spin": "up", "filling": 1.0, "share_on_the_near_atoms": 0.71, "largest_shares": {"Mo17": 0.29, "Mo6": 0.12, "Mo20": 0.11, "H200": 0.08}}, {"eV": 1.14, "spin": "up", "filling": 1.0, "share_on_the_near_atoms": 0.71, "largest_shares": {"Mo20": 0.24, "Mo6": 0.22, "H200": 0.08, "Mo17": 0.05}}, {"eV": 2.65, "spin": "down", "filling": 0.0, "share_on_the_near_atoms": 0.58, "largest_shares": {"Mo6": 0.17, "Mo17": 0.12, "Mo20": 0.1, "H200": 0.08}}, {"eV": 2.66, "spin": "down", "filling": 0.0, "share_on_the_near_atoms": 0.47, "largest_shares": {"Mo17": 0.14, "Mo20": 0.13, "Mo6": 0.06, "H200": 0.06}}], "included_correction_for_periodic_images_eV": -0.08}, {"charge": "−1", "net_spin_moment_mu_B": 1, "atoms": [{"atom": "H199", "bonds_angstrom": {"O114": 0.976}, "iao_charge": 0.39}, {"atom": "H200", "bonds_angstrom": {"Mo6": 1.86, "Mo17": 2.162, "Mo20": 2.163}, "bond_angles_degrees": [90.1, 103.5, 106.3], "iao_charge": -0.17}, {"atom": "Mo20", "bonds_angstrom": {"H200": 2.163, "S22": 2.378, "S8": 2.38, "S21": 2.388, "S11": 2.389, "S10": 2.393}, "iao_charge": 0.41, "iao_charge_in_the_clean_stack": 0.41}, {"atom": "Mo6", "bonds_angstrom": {"H200": 1.86, "S3": 2.36, "S28": 2.374, "S2": 2.388, "S27": 2.4, "S8": 2.403}, "iao_charge": 0.33, "iao_charge_in_the_clean_stack": 0.41}, {"atom": "Mo17", "bonds_angstrom": {"H200": 2.162, "S19": 2.349, "S18": 2.376, "S8": 2.385, "S40": 2.399, "S39": 2.425}, "iao_charge": 0.33, "iao_charge_in_the_clean_stack": 0.41}], "distances_across_the_defect_angstrom": {"Mo20–Mo17": 3.06, "Mo20–Mo6": 3.17, "Mo6–Mo17": 3.22}, "new_bonds_angstrom": {"Mo6–H200": 1.86, "Mo17–H200": 2.16, "Mo20–H200": 2.16, "O114–H199": 0.98}, "largest_move_of_a_host_atom_angstrom": {"within 5 Å": 1.09, "beyond": 0.55}, "hirshfeld_spins": {"Mo20": 0.69, "Mo17": 0.26, "Mo32": -0.14, "Mo6": 0.12}, "hyperfine_couplings_MHz": [{"atom": "Mo20", "isotope": "Mo-95", "isotropic": 59.9, "principal_values": [33.8, 43.8, 102.2]}, {"atom": "Mo17", "isotope": "Mo-95", "isotropic": 29.8, "principal_values": [13.7, 23.7, 52.1]}, {"atom": "H200", "isotope": "H-1", "isotropic": -40.3, "principal_values": [-51.0, -45.7, -24.0]}, {"atom": "Mo32", "isotope": "Mo-95", "isotropic": -13.9, "principal_values": [-23.1, -15.0, -3.6]}], "localised_orbitals": [{"eV": 1.75, "spin": "up", "filling": 1.0, "share_on_the_near_atoms": 0.72, "largest_shares": {"Mo20": 0.33, "Mo6": 0.16, "H200": 0.08}}, {"eV": 1.91, "spin": "up", "filling": 1.0, "share_on_the_near_atoms": 0.72, "largest_shares": {"Mo17": 0.35, "Mo6": 0.11, "Mo20": 0.08, "H200": 0.07}}, {"eV": 2.16, "spin": "down", "filling": 1.0, "share_on_the_near_atoms": 0.69, "largest_shares": {"Mo17": 0.25, "Mo6": 0.17, "H200": 0.08, "Mo20": 0.06}}], "included_correction_for_periodic_images_eV": -0.03}, {"charge": "−2", "net_spin_moment_mu_B": 0, "atoms": [{"atom": "H199", "bonds_angstrom": {"Mo20": 1.851, "Mo17": 1.888}, "bond_angles_degrees": [115.2], "iao_charge": -0.13}, {"atom": "H200", "bonds_angstrom": {"Mo6": 1.674}, "iao_charge": -0.09}, {"atom": "Mo20", "bonds_angstrom": {"H199": 1.851, "S22": 2.358, "S8": 2.377, "S11": 2.381, "S21": 2.384, "S10": 2.386}, "iao_charge": 0.35, "iao_charge_in_the_clean_stack": 0.41}, {"atom": "Mo6", "bonds_angstrom": {"H200": 1.674, "S2": 2.37, "S27": 2.378, "S3": 2.383, "S28": 2.4, "S8": 2.417}, "iao_charge": 0.31, "iao_charge_in_the_clean_stack": 0.41}, {"atom": "Mo17", "bonds_angstrom": {"H199": 1.888, "S40": 2.368, "S19": 2.372, "S8": 2.379, "S18": 2.383, "S39": 2.392}, "iao_charge": 0.33, "iao_charge_in_the_clean_stack": 0.41}], "distances_across_the_defect_angstrom": {"Mo20–Mo17": 3.16, "Mo6–Mo17": 3.28, "Mo20–Mo6": 3.29}, "new_bonds_angstrom": {"Mo6–H200": 1.67, "Mo17–H199": 1.89, "Mo20–H199": 1.85}, "largest_move_of_a_host_atom_angstrom": {"within 5 Å": 0.17, "beyond": 0.48}, "localised_orbitals": [{"eV": 0.58, "spin": "both", "filling": 1.0, "share_on_the_near_atoms": 0.64, "largest_shares": {"Mo6": 0.15, "Mo20": 0.09, "Mo9": 0.07, "Mo17": 0.05}}, {"eV": 0.7, "spin": "both", "filling": 1.0, "share_on_the_near_atoms": 0.67, "largest_shares": {"Mo17": 0.1, "Mo6": 0.1, "Mo20": 0.07, "Mo32": 0.07}}, {"eV": 0.78, "spin": "both", "filling": 1.0, "share_on_the_near_atoms": 0.58, "largest_shares": {"Mo20": 0.08, "Mo6": 0.07, "Mo32": 0.06, "Mo38": 0.06}}, {"eV": 2.13, "spin": "both", "filling": 1.0, "share_on_the_near_atoms": 0.83, "largest_shares": {"Mo17": 0.26, "Mo20": 0.23, "H199": 0.07, "Mo6": 0.04}}], "included_correction_for_periodic_images_eV": 0.01}], "hydrogen's_vibrations_in_r²SCAN": {"charge": "+2", "stretches_with_only_that_bond's_atoms_moving_per_cm": [{"bond": "O124–H200", "length_angstrom": 0.969, "with_H": {"harmonic": 3705, "anharmonic_fundamental": 3535}, "with_D": {"harmonic": 2697, "anharmonic_fundamental": 2606}}], "harmonic_modes_of_its_H_with_all_other_atoms_held_per_cm": [461, 541, 771, 872, 3371, 3601], "their_zero_point_energy_eV": {"H": 0.596, "D": 0.422}}, "higher_forms_with_the_passivant": {"charge +2": {"HSE06": [{"eV_higher": 0.06, "net_spin_moment_mu_B": 0, "new_bonds_angstrom": {"Hf77–O121": 2.53, "O160–H199": 0.97, "O183–H200": 0.97}}], "r²SCAN": [{"eV_higher": 0.61, "net_spin_moment_mu_B": 0, "new_bonds_angstrom": {"Mo6–H200": 2.07, "Mo17–H200": 2.03, "Mo20–H200": 2.05, "O114–H199": 0.97}}, {"eV_higher": 0.65, "net_spin_moment_mu_B": 0, "new_bonds_angstrom": {"Mo6–H200": 2.07, "Mo17–H200": 2.03, "Mo20–H200": 2.05, "O114–H199": 0.98}}, {"eV_higher": 0.69, "net_spin_moment_mu_B": 0, "new_bonds_angstrom": {"Mo6–H200": 2.06, "Mo17–H200": 2.03, "Mo20–H200": 2.06, "O114–H199": 0.98}}]}, "charge +1": {"HSE06": [{"eV_higher": 0.05, "net_spin_moment_mu_B": 1, "new_bonds_angstrom": {"Hf77–O121": 2.57, "O160–H199": 0.97, "O183–H200": 0.97}}], "r²SCAN": [{"eV_higher": 0.26, "net_spin_moment_mu_B": 1, "new_bonds_angstrom": {"Mo6–H200": 1.97, "Mo17–H200": 2.22, "Mo20–H200": 1.98, "O114–H199": 0.98}}]}, "charge 0": {"HSE06": [{"eV_higher": 0.31, "net_spin_moment_mu_B": 0, "new_bonds_angstrom": {"Mo6–H200": 1.82, "Mo17–H200": 2.23, "Mo20–H200": 2.17, "O114–H199": 0.98}}], "r²SCAN": [{"eV_higher": 0.17, "net_spin_moment_mu_B": 0, "new_bonds_angstrom": {"Mo6–H200": 1.83, "Mo17–H200": 2.22, "Mo20–H200": 2.17, "O114–H199": 0.98}}, {"eV_higher": 0.2, "net_spin_moment_mu_B": 0, "new_bonds_angstrom": {"Mo6–H200": 2.17, "Mo17–H200": 1.87, "Mo20–H200": 2.12, "O114–H199": 0.98}}, {"eV_higher": 1.0, "net_spin_moment_mu_B": 0, "new_bonds_angstrom": {"Mo6–H199": 1.86, "Mo17–H200": 1.69, "Mo20–H199": 1.87}}, {"eV_higher": 1.07, "net_spin_moment_mu_B": 0, "new_bonds_angstrom": {"Mo6–H200": 2.14, "Mo17–H200": 1.87, "Mo20–H200": 2.14, "O137–H199": 0.97}}, {"eV_higher": 1.7, "net_spin_moment_mu_B": 2, "new_bonds_angstrom": {"Mo6–H199": 1.85, "Mo6–H200": 1.87, "Mo17–H200": 1.87, "Mo20–H199": 1.87}}]}, "charge −1": {"HSE06": [{"eV_higher": 0.27, "net_spin_moment_mu_B": 1, "new_bonds_angstrom": {"Mo6–H200": 1.68, "Mo17–H199": 1.86, "Mo20–H199": 1.86}}], "r²SCAN": [{"eV_higher": 0.19, "net_spin_moment_mu_B": 1, "new_bonds_angstrom": {"Mo6–H200": 1.69, "Mo17–H199": 1.86, "Mo20–H199": 1.87}}]}, "charge −2": {"r²SCAN": [{"eV_higher": 0.04, "net_spin_moment_mu_B": 0, "new_bonds_angstrom": {"Mo6–H199": 1.87, "Mo17–H200": 1.69, "Mo20–H199": 1.89}}, {"eV_higher": 0.35, "net_spin_moment_mu_B": 0, "new_bonds_angstrom": {"Mo6–H200": 2.0, "Mo17–H200": 2.14, "Mo20–H200": 1.97, "O114–H199": 0.98}}]}}, "charges_tried_and_not_held_with_the_passivant": {"HSE06": {"+4": "a hole lay in the stack's own filled states, wholly or in part"}, "r²SCAN": {"+3": "a hole lay in the stack's own filled states, wholly or in part"}}, "run_times": ["r²SCAN relaxation in our DFT code, 51 runs (197 to 199 atoms): 98 to 1,649 s each on 16 vCPUs (AMD EPYC, AMD EPYC 9755, Intel Xeon).", "search of the defect's forms with the learned potential PET-MAD, 6 runs (197 to 199 atoms): 114 to 517 s each on 16 vCPUs (AMD EPYC).", "r²SCAN single point with a search for lower states in our DFT code, 8 runs (197 to 199 atoms): 271 to 1,085 s each on 16 vCPUs (AMD EPYC).", "r²SCAN rough single points on the proposed forms in our DFT code, 15 runs (197 to 199 atoms): 36 to 231 s each on 16 vCPUs (AMD EPYC, AMD EPYC 9755, Intel Xeon 6975P-C).", "relaxations with a learned potential, and not DFT, 25 runs (197 to 199 atoms): 4 to 21 s each on one shared H100.", "HSE06 relaxation in our DFT code (198 atoms): 648 s on 16 vCPUs (AMD EPYC).", "HSE06 single point with a search for lower states in our DFT code, 6 runs (197 to 199 atoms): 53 to 150 s each on one H200.", "HSE06 relaxation in our DFT code, 10 runs (197 to 199 atoms): 17 to 53 s each on one H200.", "HSE06 relaxation in our DFT code, 15 runs (197 to 199 atoms): 24 to 82 s each on one H100.", "HISS single point with a search for lower states in our DFT code, 4 runs (197 atoms): 116 to 217 s each on one H200.", "HISS single point with a search for lower states in our DFT code, 7 runs (198 to 199 atoms): 92 to 302 s each on one H100.", "TASK single point with a search for lower states in our DFT code, 5 runs (197 to 198 atoms): 391 to 1,031 s each on 16 vCPUs (AMD EPYC).", "r²SCAN relaxation in our DFT code, 73 runs (198 to 199 atoms): 14 to 62 s each on one H100.", "r²SCAN single point with a search for lower states in our DFT code, 7 runs (199 atoms): 21 to 34 s each on one H100.", "HSE06 single point with a search for lower states in our DFT code, 7 runs (199 atoms): 57 to 145 s each on one H100.", "TASK single point with a search for lower states in our DFT code, 6 runs (199 atoms): 22 to 48 s each on one H100.", "r²SCAN displacements of hydrogen in our DFT code (199 atoms): 1,160 s on 16 vCPUs (AMD EPYC 9755)."]}